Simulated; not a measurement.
{"formula": "Ba6Sb2PN", "space_group": "P2_1/c", "property": "orbital make-up of the electronic states", "method": {"name": "r²SCAN+rVV10, with Löwdin's projections of the states", "program": "our DFT code", "known_error": "In our tests on 61 crystals, our DFT code and VASP agreed within 0.05 eV on a centre and 1 point on a share nine times in ten, but another choice of orbitals often changes a share by 10 to 60% of itself, and typically moves a centre by 0.1 eV, or by 0.3 for an early metal's d and 0.7 for a metal's p."}, "notes": ["Our DFT code projects the states on free atoms' orbitals, made orthogonal by Löwdin's method, and our own script averages over energy, so counts and shares are approximate.", "A shell's centre is the mean energy of the middle 80% of its filled states, over all its element's atoms, and its marks are the means around their 10% and 90% points. Its count includes its share of the bonds, so a formally empty shell has one too.", "What a shell has below the lowest energy that is counted, as in the 2s bands of N, O and F, is left out, so its count can be short.", "Energies are from the valence-band top, and states are counted down to −12 eV, or −17 for Ba 5p and Sb 5s. A shell may have gaps between its marks, so its centre is a mean and needn't be a level. Weight in a distant band can pull a mark far out, and the centre too.", "The shares of the highest filled and the lowest empty state are means over any states that are degenerate with them. Those within 0.3 eV can differ, since a flatter band nearby can outweigh that state.", "The rest of the states lies in shells that aren't named, such as most elements' outer s, or in no orbital, as between the atoms. Most metals' empty p shells aren't projected on, so their neighbours' counts and shares take in part of that weight.", "The empty d shell of Ba is projected on for the shares, and not for the counts.", "The d shell of Ba is wide enough to take in part of the neighbours' states, so its weight in the filled states can be too high.", "These states are calculated without spin–orbit coupling, which would split Ba 5p and Sb 5p.", "The remaining notes are on the crystal's structure and ground state.", "Without spin–orbit coupling, a narrow gap in r²SCAN+rVV10 of a compound of Sb, Te, Hg or Tl can be too wide as well as too narrow."], "structure": {"cell": {"a": 7.938, "b": 8.264, "c": 13.902, "beta": 124.57}, "sites": [["Ba", "4e", 0.1838, 0.0258, 0.265], ["Ba", "4e", 0.2566, 0.6872, 0.0422], ["Ba", "4e", 0.36, 0.2144, 0.0447], ["Sb", "4e", 0.2666, 0.0564, 0.7504], ["P", "2a", 0, 0, 0], ["N", "2d", 0.5, 0, 0.5]], "relaxed_in": "r²SCAN+rVV10", "starting_structure": "a calculated one from the Alexandria database"}, "values": {"filled_shells": {"Ba 5p": {"electrons_per_atom": 6.0, "centre_eV": -13.38, "lower_mark_eV": -13.8, "upper_mark_eV": -12.8}, "Sb 5s": {"electrons_per_atom": 1.8, "centre_eV": -8.05, "lower_mark_eV": -8.2, "upper_mark_eV": -8.0}, "Sb 5p": {"electrons_per_atom": 4.8, "centre_eV": -1.25, "lower_mark_eV": -1.8, "upper_mark_eV": -0.8}, "P 3p": {"electrons_per_atom": 4.9, "centre_eV": -0.88, "lower_mark_eV": -1.8, "upper_mark_eV": -0.3}, "N 2p": {"electrons_per_atom": 4.8, "centre_eV": -0.9, "lower_mark_eV": -1.7, "upper_mark_eV": -0.3}}, "shares_within_0.3_eV_of_the_valence_band_top_percent": {"P 3p": 38, "N 2p": 35, "Ba 5d": 16, "Sb 5p": 3, "the rest": 8}, "shares_within_0.3_eV_of_the_conduction_band_bottom_percent": {"Ba 5d": 87, "Sb 5p": 2, "Sb 5s": 1, "the rest": 9}, "shares_of_the_highest_filled_state_percent": {"N 2p": 45, "P 3p": 41, "Ba 5d": 5, "the rest": 9}, "shares_of_the_lowest_empty_state_percent": {"Ba 5d": 88, "Sb 5p": 3, "the rest": 9}}, "ground_state": {"method": "r²SCAN+rVV10", "program": "our DFT code", "energy_above_hull_meV_per_atom": 64, "magnetic_order": "none"}, "notes_on_the_results": {"notes": ["The highest energy at which Ba 5p holds most of the states is −12.88 eV, and the next band begins 1.70 eV above that."]}, "run_times": {"this_property": ["Our DFT code, r²SCAN+rVV10 single point with density of states, 2 runs (20 atoms, 48 k-points, 245-point k-mesh for the density of states): 79 to 81 s each on 16 vCPUs (AMD EPYC).", "Of these, the runs added for the analysis of the shells (methods run: r²SCAN+rVV10) used 21 vCPU-minutes.", "Of these, the runs added for the analysis of the band edges (methods run: r²SCAN+rVV10) used 22 vCPU-minutes.", "A calculation may also rest on runs that weren't added for it."]}}